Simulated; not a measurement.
{"formula": "Cu3PSe2S2", "space_group": "Pmn2_1", "property": "dielectric response", "method": {"name": "r²SCAN perturbation theory, at 0 K", "program": "dft", "known_error": "In our tests against measurements, in r²SCAN, electronic permittivities over 5, in transition metals' compounds, were typically 16% too high (12 crystals), and static ones under 20 in those compounds were 13% off (10, mostly measured at room temperature)."}, "notes": ["In our tests on crystals that have gaps under 1.5 eV and no Pb or Bi, the electronic permittivity was up to 40% off.", "Our six compounds of Cu had electronic permittivities 15 to 38% too high.", "The indices and the reflectance, at normal incidence, hold well below the gap and above the vibrations, and the polarisability is by Clausius and Mossotti's relation. A single permittivity is a mean over directions, and the single index and the reflectance follow from the mean electronic permittivity. The principal indices are listed lowest first, and the birefringence is their spread.", "Tensors have x along a and y in the plane of a and b, and a Born tensor is that of the atom at its site's listed position, with a row for each direction of the field. An element's sites are numbered in the structure's order.", "The listed frequencies are harmonic, at Γ and transverse, with each degenerate set given once. Stability away from Γ wasn't calculated.", "The static permittivity is for a cell that keeps its shape, so it leaves out any part from a piezoelectric strain.", "The remaining notes are on the crystal's structure and ground state.", "r²SCAN puts Cu's and Ag's filled d levels too high, so such a compound's gap is typically 0.6 to 1.1 eV too narrow, and can close."], "caution": "Some of these results are doubtful; see the notes after them.", "values": {"static_permittivity": 11.6, "electronic_permittivity": 10.2, "ionic_permittivity": 1.41, "refractive_index": 3.19, "principal_refractive_indices": [3.109, 3.219, 3.245], "birefringence": 0.135, "reflectance_below_the_gap": 0.273, "electronic_polarisability_Å3_per_formula_unit": 26.9, "static_permittivity_tensor": [[11.6, 0, 0], [0, 11.4, 0], [0, 0, 11.8]], "electronic_permittivity_tensor": [[9.67, 0, 0], [0, 10.4, 0], [0, 0, 10.5]], "born_charges_e": [{"site": "Cu1", "mean": 0.75, "tensor": [[0.65, 0, 0], [0, 0.6, -0.11], [0, 0.11, 0.98]]}, {"site": "Cu2", "mean": 0.66, "tensor": [[0.75, 0.3, 0.23], [-0.03, 0.66, -0.14], [-0.08, -0.03, 0.56]]}, {"site": "P", "mean": 2.53, "tensor": [[2.74, 0, 0], [0, 2.24, 0.06], [0, 0.02, 2.6]]}, {"site": "Se1", "mean": -1.06, "tensor": [[-0.42, 0, 0], [0, -1.72, -0.51], [0, -0.33, -1.04]]}, {"site": "Se2", "mean": -0.94, "tensor": [[-0.53, 0, 0], [0, -0.77, -0.13], [0, -0.17, -1.53]]}, {"site": "S", "mean": -1.29, "tensor": [[-1.97, 0.57, -0.36], [0.59, -0.84, 0.22], [-0.28, 0.1, -1.07]]}], "infrared_active_frequencies_cm-1": [65, 66, 67, 69, 78, 93, 99, 105, 115, 118, 136, 147, 152, 161, 165, 172, 181, 183, 188, 201, 203, 204, 268, 269, 270, 286, 288, 295, 306, 306, 372, 403, 414, 418, 427], "permittivity_that_each_adds": [0.03, 0.03, 0.02, 0.02, 0.1, 0.0, 0.0, 0.02, 0.06, 0.0, 0.02, 0.03, 0.11, 0.13, 0.0, 0.02, 0.02, 0.0, 0.0, 0.02, 0.0, 0.01, 0.0, 0.02, 0.0, 0.0, 0.01, 0.03, 0.01, 0.0, 0.16, 0.1, 0.31, 0.06, 0.07], "other_optical_frequencies_cm-1": [51, 68, 84, 96, 161, 173, 202, 268, 296, 425], "highest_polar_longitudinal_frequency_cm-1": 434}, "structure": {"cell": {"a": 7.371, "b": 6.509, "c": 6.238}, "sites": [["Cu", "2a", 0, 0.1721, 0], ["Cu", "4b", 0.2476, 0.3406, 0.4621], ["P", "2a", 0, 0.8188, 0.492], ["Se", "2a", 0, 0.1435, 0.6127], ["Se", "2a", 0, 0.8241, 0.1311], ["S", "4b", 0.2348, 0.6623, 0.6016]], "relaxed_in": "r²SCAN", "starting_structure": "a calculated one from the Materials Project"}, "ground_state": {"method": "r²SCAN", "program": "dft", "energy_above_hull_meV_per_atom": 19, "magnetic_order": "none"}, "notes_on_the_results": {"notes": ["The k-mesh may be coarse for the vibrations. It wasn't refined further, since a small error in their forces would change the static permittivity by under 4%.", "The least direct gap is only 0.81 eV in r²SCAN, whose gaps are usually too narrow, so the electronic permittivity and the figures that grow with it may be too large. In our tests r²SCAN's ε∞ was 7% above measurement in GaAs, but 29% in Cu₂O, whose band edge has d states.", "Of the 1.41 that the ions add to the mean permittivity, 0.31 comes from the vibration at 414 cm⁻¹ (kinetic energy 61% P and 39% S), 0.16 from that at 372 cm⁻¹ (84% P and 13% Se) and 0.13 from that at 161 cm⁻¹ (63% Cu, 15% S and 15% Se). The lowest vibration that adds 0.1 or more is at 152 cm⁻¹ (53% Cu and 40% Se), and adds 0.11. The polar vibrations' mean frequency, weighted by what each adds and taken over inverse squares, is 161 cm⁻¹. That leaves out those under 67 cm⁻¹, which together add only 0.05.", "The lowest optical vibration's kinetic energy is 56% Cu and 43% Se, and the highest one's 63% P and 34% S."]}, "run_times": {"this_property": ["r²SCAN DFPT Γ-point phonons, permittivity and Born charges with their ground state (16 atoms, 96 k-points, 504-point k-mesh for the density and further k-points of its own for the field's response): 4.5 min on 16 vCPUs (AMD EPYC)."]}}